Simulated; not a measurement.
{"material": "amorphous SiO₂/largely crystalline HfO₂ with an oxide layer of 75% La and 25% Sn", "family": "dipole layers between amorphous silica and largely crystalline hafnia", "design": {"dopant": "Sn", "codopant": "La", "share": 75}, "added_cations_1e14_per_cm2": {"La": 5.44, "Sn": 1.81}, "method": "Learned potentials made this structure. NEP89 quenched the two films, and PET-MAD relaxed them, and then, with every mass set to 25 u, melted the middle of the stack at 5000 K, held it at 3200 K for 4.5 ps, cooled it to 1400 K in 9 ps and then to 100 K, and relaxed it. r²SCAN at 500 eV (PAW, Γ point, dipole correction) then relaxed it for up to 12 steps, towards 0.12 eV/Å. Atoms tagged 0 stayed where the potentials put them, and those tagged 2 moved as one body. The undoped stacks' and crystalline oxides' values were calculated beforehand in the DFT code, with the same PAW files. A threshold shift is the vacuum step of a blank, which is the same stack with a layer of HfO₂, less this stack's.", "check_against_measurements": "This method missed its check: for six elements, differences between mean shifts were 0.32 V off, where 0.25 was allowed and predicting no change gives 0.44. That supports a large change's direction, and not its size. The other quantities are unchecked. No measured shift was compared for Sn.", "limits": "There is no silicon channel, gate metal or fixed charge, and the layer was put at the interface by hand. The potentials have no explicit long-range electrostatics. PET-MAD's energies favour large dipoles more than r²SCAN's do, so it probably exaggerates differences between layers. The slab's free faces can set its gap. The melt's height is fixed by an assumed volume for each oxide, which the added thickness mostly repeats.", "note": "This is one small glass. Its step scatters from glass to glass by 0.6 to 1.2 V, depending on the layer, so only the mean of many is a prediction. A state's shares are as the DFT code divides it among the atoms, and another division would give other shares.", "zero_of_the_shifts": "The blank only adds HfO₂ to HfO₂, which should shift nothing, yet its vacuum step lies 0.26 ± 0.05 V from that of the stack with no layer, for an unknown cause. So the zero of these shifts is unsure by about that much, and those from the blank were mostly more negative than the measured ones.", "threshold_shift_of_all_cells_V": {"mean": -0.511, "standard_error": 0.065, "cells": 123, "mean_from_the_stack_with_no_layer": -0.237}, "r2SCAN": {"vacuum_step_hafnia_less_silica_eV": -1.276, "slab_gap_eV": 3.394, "highest_filled_state_shares": {"Si": 0.0, "O": 0.95, "Hf": 0.04, "Sn": 0.0, "La": 0.01}, "lowest_empty_state_shares": {"Si": 0.0, "O": 0.57, "Hf": 0.09, "Sn": 0.24, "La": 0.1}, "threshold_shift_V": -0.519, "largest_force_left_eV_per_angstrom": 0.421, "dopants": {"La": {"effective_coordination_number": 5.68, "oxygen_bond_angstrom": 2.452, "share_of_its_oxygens_on_Si": 0.22, "share_of_its_oxygens_on_Hf": 0.74}, "Sn": {"effective_coordination_number": 4.93, "oxygen_bond_angstrom": 2.041, "share_of_its_oxygens_on_Si": 0.0, "share_of_its_oxygens_on_Hf": 0.78}}, "Si_O_Si_bridges": 45, "oxygens_on_one_Si": 6, "O_O_bonds": 0}, "structure_from_the_learned_potentials": {"cell_angstrom": [10.5, 10.5, 29.0], "elements": "Si O O Si O O Si O O O O O O O O O O O Si Si O Si O O O O Si Si O O Si O O Si Si O Si O Si Si O O O O Si Si O O O O O O O Si Si O O O Si Si Si O O Si O O O Si O O O Si O O O O Hf O O O O Hf O O O O Hf O O O O O O Hf O Hf O O Hf O O O O Hf Hf Hf Hf Hf O Hf Hf Hf Hf O Hf Hf Hf O Hf O O O O Hf O Hf O O O O O O O O O O Hf O O Hf O Hf O O Sn O O La O O O O O O La O La O O O La O La La Sn", "tags": "001001101000110110010000100110111011001001111000011011011100100101110101111211211112112222121222212212221121211121221122111221112212122211222112111111111111111111111", "positions_angstrom": [[9.808, 4.388, 5.862], [6.827, 3.411, 7.656], [0.568, 3.245, 12.762], [0.954, 9.727, 6.309], [6.502, 7.398, 5.313], [4.874, 6.678, 9.752], [2.977, 4.479, 8.971], [2.878, 5.903, 8.218], [8.631, 7.44, 9.66], [0.759, 0.532, 5.323], [5.803, 4.938, 5.865], [9.678, 7.114, 7.317], [7.565, 4.273, 12.604], [4.337, 0.69, 11.408], [9.866, 4.404, 7.476], [3.002, 8.307, 9.113], [8.641, 9.388, 11.82], [4.779, 7.23, 7.15], [6.358, 0.833, 6.297], [10.022, 6.527, 13.531], [8.28, 4.0, 5.467], [10.03, 7.358, 5.754], [0.396, 3.266, 5.369], [7.738, 0.859, 7.196], [10.482, 5.572, 9.676], [0.888, 8.255, 5.628], [6.811, 3.658, 6.059], [9.93, 6.85, 10.471], [2.277, 9.764, 11.14], [4.859, 0.7, 7.013], [0.071, 4.159, 8.926], [3.053, 7.229, 11.551], [6.353, 4.381, 10.119], [3.263, 0.778, 7.448], [5.834, 3.391, 8.928], [3.172, 4.798, 10.588], [3.914, 7.117, 8.493], [10.159, 9.804, 7.331], [5.693, 1.552, 11.142], [6.037, 6.415, 6.508], [4.265, 3.652, 8.474], [9.696, 1.267, 11.804], [5.829, 1.904, 9.567], [1.616, 3.726, 8.665], [4.102, 6.079, 11.052], [0.844, 1.93, 6.174], [7.196, 6.24, 7.667], [6.655, 10.052, 5.316], [10.175, 5.834, 5.187], [1.828, 1.798, 11.079], [9.542, 6.395, 11.975], [2.39, 1.992, 6.737], [0.674, 7.887, 10.467], [2.89, 0.67, 10.632], [7.415, 8.677, 5.71], [7.092, 0.847, 11.514], [10.146, 3.083, 10.082], [3.157, 0.833, 9.055], [9.21, 0.554, 7.843], [8.287, 7.394, 8.085], [8.599, 0.29, 11.062], [6.299, 2.237, 5.452], [8.869, 8.301, 5.066], [2.224, 8.271, 10.563], [10.222, 1.77, 7.374], [5.403, 2.894, 12.015], [6.043, 10.44, 15.316], [6.242, 4.29, 11.771], [7.6, 8.695, 7.353], [8.923, 0.363, 9.448], [2.43, 9.941, 6.977], [0.324, 2.384, 11.418], [8.287, 10.404, 17.909], [8.485, 5.301, 17.956], [4.419, 6.344, 18.396], [6.215, 9.102, 23.923], [7.275, 0.913, 16.402], [3.365, 6.133, 14.983], [2.716, 9.104, 23.925], [2.633, 5.618, 20.339], [3.585, 0.676, 17.51], [10.136, 9.879, 16.824], [7.538, 7.698, 18.175], [4.461, 6.699, 21.92], [9.44, 2.651, 19.183], [6.476, 8.045, 20.32], [4.46, 2.701, 23.497], [9.713, 6.663, 23.881], [0.963, 9.423, 22.111], [2.713, 3.85, 23.934], [9.416, 7.977, 19.959], [6.211, 1.408, 23.867], [1.377, 9.768, 15.829], [2.714, 0.038, 22.391], [0.955, 1.453, 21.912], [6.215, 0.039, 22.394], [4.459, 1.448, 21.911], [4.096, 2.52, 14.906], [9.714, 0.043, 22.397], [9.715, 9.106, 23.929], [10.244, 3.724, 16.25], [4.464, 9.421, 22.105], [7.964, 1.452, 21.915], [4.465, 7.955, 23.501], [0.598, 1.489, 19.78], [7.96, 9.401, 19.646], [0.961, 2.701, 23.501], [4.512, 7.59, 19.956], [6.208, 3.85, 23.924], [10.26, 4.219, 18.114], [2.472, 9.517, 18.297], [3.119, 4.384, 18.832], [7.966, 7.955, 23.502], [3.642, 4.223, 16.91], [6.211, 5.29, 22.4], [2.712, 5.29, 22.407], [7.865, 6.669, 16.469], [6.336, 7.66, 15.594], [0.964, 7.957, 23.506], [9.711, 1.41, 23.872], [6.506, 5.108, 20.276], [1.159, 5.739, 18.094], [4.474, 9.369, 19.041], [9.713, 5.293, 22.408], [7.966, 6.701, 21.919], [0.815, 6.991, 19.731], [9.79, 5.421, 20.22], [6.375, 0.435, 20.178], [7.964, 4.175, 22.114], [7.967, 9.424, 22.109], [1.462, 3.198, 18.984], [2.714, 6.662, 23.878], [9.584, 0.157, 20.333], [2.709, 1.408, 23.862], [0.962, 4.176, 22.119], [6.216, 6.659, 23.872], [7.954, 6.424, 19.733], [7.164, 2.716, 15.494], [4.459, 4.172, 22.109], [7.961, 2.704, 23.501], [9.711, 3.852, 23.934], [4.5, 0.99, 19.358], [4.351, 2.991, 19.496], [0.959, 6.704, 21.924], [4.69, 6.729, 16.388], [0.774, 8.334, 18.014], [10.386, 8.05, 13.848], [1.344, 7.278, 15.854], [8.775, 6.072, 14.542], [8.987, 0.373, 15.389], [5.109, 5.486, 12.176], [9.26, 8.16, 16.185], [0.774, 5.6, 14.005], [6.062, 1.997, 17.775], [8.188, 9.036, 13.996], [3.406, 8.364, 16.651], [9.063, 3.551, 14.248], [2.477, 8.177, 19.906], [6.136, 5.225, 16.307], [2.595, 0.471, 20.086], [3.714, 0.165, 15.351], [0.8, 0.416, 18.158], [2.695, 4.243, 13.906], [7.283, 2.816, 19.925], [5.352, 3.36, 16.293]]}, "structure_after_r2SCAN": {"cell_angstrom": [10.5, 10.5, 29.0], "elements": "Si O O Si O O Si O O O O O O O O O O O Si Si O Si O O O O Si Si O O Si O O Si Si O Si O Si Si O O O O Si Si O O O O O O O Si Si O O O Si Si Si O O Si O O O Si O O O Si O O O O Hf O O O O Hf O O O O Hf O O O O O O Hf O Hf O O Hf O O O O Hf Hf Hf Hf Hf O Hf Hf Hf Hf O Hf Hf Hf O Hf O O O O Hf O Hf O O O O O O O O O O Hf O O Hf O Hf O O Sn O O La O O O O O O La O La O O O La O La La Sn", "tags": "001001101000110110010000100110111011001001111000011011011100100101110101111211211112112222121222212212221121211121221122111221112212122211222112111111111111111111111", "positions_angstrom": [[9.808, 4.388, 5.862], [6.827, 3.411, 7.656], [0.476, 3.375, 12.729], [0.954, 9.727, 6.309], [6.502, 7.398, 5.313], [4.854, 6.703, 9.757], [2.98, 4.484, 8.979], [2.878, 5.903, 8.218], [8.627, 7.468, 9.639], [0.759, 0.532, 5.323], [5.803, 4.938, 5.865], [9.678, 7.114, 7.317], [7.67, 4.604, 12.4], [4.323, 0.876, 11.458], [9.866, 4.404, 7.476], [3.041, 8.357, 9.054], [8.642, 9.389, 11.644], [4.779, 7.23, 7.15], [6.358, 0.833, 6.297], [10.05, 7.066, 13.368], [8.28, 4.0, 5.467], [10.03, 7.358, 5.754], [0.396, 3.266, 5.369], [7.738, 0.859, 7.196], [10.536, 5.634, 9.635], [0.888, 8.255, 5.628], [6.811, 3.658, 6.059], [9.995, 6.952, 10.366], [2.357, 9.821, 11.094], [4.859, 0.7, 7.013], [0.085, 4.198, 8.924], [3.006, 7.276, 11.499], [6.34, 4.453, 10.051], [3.263, 0.778, 7.448], [5.83, 3.413, 8.918], [3.19, 4.809, 10.573], [3.914, 7.117, 8.493], [10.159, 9.804, 7.331], [5.743, 1.638, 11.166], [6.037, 6.415, 6.508], [4.265, 3.652, 8.474], [9.687, 1.293, 11.77], [5.871, 1.938, 9.585], [1.618, 3.728, 8.667], [4.064, 6.108, 11.058], [0.844, 1.93, 6.174], [7.196, 6.24, 7.667], [6.655, 10.052, 5.316], [10.175, 5.834, 5.187], [1.779, 1.84, 11.073], [9.647, 6.59, 11.889], [2.39, 1.992, 6.737], [0.696, 8.028, 10.281], [2.897, 0.768, 10.636], [7.415, 8.677, 5.71], [7.097, 0.831, 11.543], [10.112, 3.144, 10.077], [3.179, 0.881, 9.057], [9.21, 0.554, 7.843], [8.287, 7.394, 8.085], [8.608, 0.332, 10.996], [6.299, 2.237, 5.452], [8.869, 8.301, 5.066], [2.253, 8.342, 10.49], [10.222, 1.77, 7.374], [5.62, 2.98, 12.047], [6.244, 11.054, 14.945], [6.272, 4.442, 11.699], [7.6, 8.695, 7.353], [8.922, 0.421, 9.417], [2.43, 9.941, 6.977], [0.294, 2.456, 11.42], [8.395, 11.129, 17.594], [8.619, 5.978, 17.586], [4.455, 7.079, 18.067], [6.307, 9.937, 23.568], [7.373, 1.588, 16.093], [3.328, 6.77, 14.897], [2.809, 9.94, 23.57], [2.714, 6.423, 19.996], [3.659, 1.432, 17.169], [10.239, 10.639, 16.48], [7.572, 8.4, 17.834], [4.554, 7.535, 21.565], [9.57, 3.435, 18.847], [6.578, 8.836, 19.982], [4.552, 3.537, 23.142], [9.805, 7.498, 23.527], [1.055, 10.259, 21.756], [2.805, 4.685, 23.579], [9.507, 8.776, 19.582], [6.303, 2.244, 23.512], [1.462, 10.549, 15.443], [2.806, 0.874, 22.036], [1.048, 2.289, 21.557], [6.307, 0.875, 22.04], [4.551, 2.284, 21.556], [4.25, 3.07, 14.739], [9.807, 0.879, 22.042], [9.807, 9.942, 23.574], [10.763, 4.284, 15.997], [4.556, 10.257, 21.751], [8.056, 2.288, 21.56], [4.557, 8.791, 23.146], [0.724, 2.258, 19.43], [8.061, 10.207, 19.353], [1.053, 3.537, 23.147], [4.614, 8.379, 19.607], [6.3, 4.686, 23.569], [10.437, 4.972, 17.81], [2.575, 10.311, 17.957], [3.271, 5.147, 18.572], [8.058, 8.791, 23.147], [3.641, 4.758, 16.633], [6.304, 6.125, 22.046], [2.804, 6.126, 22.052], [7.914, 7.32, 16.17], [6.393, 8.286, 15.23], [1.056, 8.793, 23.152], [9.804, 2.246, 23.517], [6.591, 5.923, 19.917], [1.272, 6.521, 17.735], [4.59, 10.153, 18.704], [9.806, 6.128, 22.053], [8.059, 7.537, 21.564], [0.93, 7.788, 19.366], [9.907, 6.228, 19.857], [6.481, 1.227, 19.844], [8.056, 5.011, 21.759], [8.06, 10.26, 21.754], [1.598, 4.001, 18.738], [2.806, 7.498, 23.523], [9.683, 0.965, 19.989], [2.801, 2.244, 23.507], [1.055, 5.012, 21.764], [6.309, 7.495, 23.517], [8.061, 7.206, 19.387], [7.285, 3.425, 15.3], [4.551, 5.008, 21.754], [8.054, 3.539, 23.146], [9.803, 4.688, 23.579], [4.626, 1.761, 18.978], [4.539, 3.788, 19.181], [1.052, 7.54, 21.569], [4.752, 7.46, 16.084], [0.876, 9.116, 17.654], [10.483, 8.582, 13.556], [1.43, 8.088, 15.48], [8.75, 6.714, 14.344], [9.082, 1.143, 15.083], [5.148, 5.596, 12.136], [9.29, 8.897, 15.878], [0.71, 6.099, 13.957], [6.13, 2.645, 17.487], [8.122, 9.651, 13.817], [3.546, 9.156, 16.322], [9.155, 4.14, 14.014], [2.584, 8.972, 19.56], [6.149, 5.896, 16.119], [2.694, 1.273, 19.732], [3.873, 0.775, 14.982], [0.895, 1.188, 17.8], [2.313, 4.588, 14.671], [7.395, 3.626, 19.563], [5.448, 4.015, 16.037]]}, "run_times": ["melt and quench of 2 cells with the learned potential PET-MAD, 64 runs (165 atoms): 2,073 to 5,273 s each on 4 vCPUs (AMD EPYC, Intel Xeon).", "r²SCAN relaxation, 128 runs (165 atoms): 131 to 2,076 s each on 16 vCPUs (AMD EPYC, Intel Xeon).", "HSE06 single point, 4 runs (165 atoms): 405 to 463 s each on 16 vCPUs (AMD EPYC)."]}